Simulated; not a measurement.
{"formula": "C17H20F2N4O3S", "space_group": "P1", "property": "relaxed structure and formation energy", "method": {"name": "r²SCAN+rVV10", "program": "dft", "known_error": "On molecular and organic crystals with hydrogen in our tests, none with a Hubbard U, it put 14 formation energies 0.1 eV per atom below their measured enthalpies, and made volumes 5% too small, on average. Its competing phases and elements may have used any of our builds. Put on one zero, their energies agreed within 0.13 meV per atom in nine of ten, but about one magnetic run in fifty ended in another state."}, "notes": ["The hull is built from a list of measured and predicted phases of these elements, in the same method. Most of those were relaxed by a learned potential and then loosely by DFT, which in a few left the potential's cell as it was.", "The formation energy leaves out zero-point energy, which matters with so much hydrogen, and in our tests those of compounds rich in N–H bonds lay 0.06 to 0.19 eV per atom below their measured enthalpies.", "The cohesive energy is relative to free atoms, and not to free molecules.", "An organic compound can lie far above the hull and still keep, since its bonds change only over high barriers.", "The groups are judged by their atoms' distances, and leave out bonds to metals.", "A label such as C1 counts that element's sites, in the structure's order.", "The formation energy is relative to graphite, H₂ molecules, O₂ molecules, N₂ molecules, orthorhombic S₈ and F₂ molecules.", "Our list of phases has no other structure of this formula, so none was compared.", "In a crystal of molecules, the gap in r²SCAN+rVV10 was typically 35 to 45% narrower than by G₀W₀ in our tests."], "values": {"formation_energy_eV_per_atom": -0.217, "energy_above_hull_meV_per_atom": 305, "cohesive_energy_eV_per_atom": 4.69, "band_gap_eV": 3.18, "gap_is_direct": false, "least_direct_gap_eV": 3.29, "density_g_per_cm3": 1.6, "volume_Å3_per_atom": 8.81, "magnetic_order": "none", "covalent_groups_of_non_metals_per_formula_unit": {"C17H20F2N4O3S": 1}, "dimensions_of_bonding": 0, "is_polar": true, "nearest_neighbours_Å": {"H–N": 1.01, "C–H": 1.08, "C–N": 1.32, "C–F": 1.35, "C–C": 1.37, "N–N": 1.37, "C–O": 1.43, "O–S": 1.43}, "neighbours": {"C1": "2 H at 1.09 and 1.10 Å (108° apart), 1 O at 1.43 Å and 1 C at 1.52 Å (O–C–C 111°)", "C2 and C13": "2 H at 1.09 to 1.11 Å (107 to 108° apart), 1 C at 1.48 to 1.49 Å and 1 N at 1.48 to 1.49 Å (C–C–N 102 to 103°)", "C3": "1 H at 1.08 Å, 1 C at 1.37 Å and 1 N at 1.38 Å (C–C–N 105°)", "C4 and C5": "3 C at 1.37 to 1.50 Å", "C6, C16 and C17": "1 H at 1.08 Å and 2 C at 1.38 to 1.39 Å (C–C–C 118 to 120°)", "C7": "1 H at 1.10 Å, 1 O at 1.43 Å and 2 C at 1.50 and 1.55 Å", "C8 and C11": "1 H at 1.10 to 1.11 Å, 1 N at 1.45 Å and 2 C at 1.52 to 1.55 Å", "C9 and C15": "1 F at 1.35 Å and 2 C at 1.38 to 1.39 Å", "C10": "1 N at 1.32 Å and 2 C at 1.40 and 1.48 Å", "C12": "2 H at 1.09 and 1.10 Å (108° apart) and 2 C at 1.52 Å (C–C–C 111°)", "C14": "3 H at 1.09 Å and 1 S at 1.76 Å", "H1, H2, H3, H4, H5, H6, H7, H8, H9, H10, H12, H13, H15, H16, H17, H18, H19 and H20": "1 C at 1.08 to 1.11 Å", "H11": "1 N at 1.01 Å", "H14": "1 N at 1.02 Å, facing 1 O at 2.25 Å (N–H···O 159°)", "O1 and O2": "1 S at 1.43 to 1.44 Å", "O3": "2 C at 1.43 Å (112° apart)", "N1": "3 C (1 at 1.45, 1 at 1.48 and 1 at 1.49 Å)", "N2": "1 N at 1.37 Å, 1 C at 1.38 Å (N–N–C 113°) and 1 S at 1.69 Å", "N3": "1 C at 1.32 Å and 1 N at 1.37 Å (C–N–N 102°)", "N4": "2 H at 1.01 and 1.02 Å (107° apart) and 1 C at 1.45 Å", "S": "2 O at 1.43 and 1.44 Å (121° apart), 1 N at 1.69 Å and 1 C at 1.76 Å", "F1 and F2": "1 C at 1.35 Å"}, "lowest_mixture_of_other_formulas": [{"formula": "C", "share_of_atoms": 0.355}, {"formula": "NH4F", "space_group": "P-43m", "share_of_atoms": 0.255, "formation_energy_eV_per_atom": -0.962, "structure_is_from": "our own calculations"}, {"formula": "(NH4)2S", "space_group": "Fm-3m", "share_of_atoms": 0.137, "formation_energy_eV_per_atom": -0.377, "structure_is_from": "OQMD"}, {"formula": "(NH4)2CO3·H2O", "space_group": "Pnma", "share_of_atoms": 0.121, "formation_energy_eV_per_atom": -0.855, "structure_is_from": "OQMD"}, {"formula": "H2O", "space_group": "R-3", "share_of_atoms": 0.106, "formation_energy_eV_per_atom": -1.067, "structure_is_from": "the Materials Project"}, {"formula": "(NH4)2S5", "space_group": "P2_1/c", "share_of_atoms": 0.027, "formation_energy_eV_per_atom": -0.3, "structure_is_from": "the Materials Project"}], "energy_above_that_mixture_meV_per_atom": 305}, "measured": ["Measured at an unlisted temperature: a = 6.002 Å, b = 6.765 Å, c = 11.831 Å, α = 89.39°, β = 86.29° and γ = 66.50° (Wang and Yang, Zeitschrift für Kristallographie - New Crystal Structures, 2016; COD 8106999). The relaxed volume is 5.8% smaller. In the measured cell, the relaxed fractional coordinates put every atom but H within 0.20 Å of its measured place, and every H within 0.83 Å. A measured place of H is often rough, above all where it was found with X-rays, which hardly see H and put it too near the atom that it is bonded to. One S atom's 2 nearest O in the measured crystal lie at a mean of 1.40 Å, and in the relaxed one the same atoms lie at a mean of 1.43 Å. Either the calculation or the measurement may be at fault, since published coordinates are often much less sure than the cell.", "Measured: volume 9.35 Å³/atom (293 K, diffraction)."], "structure": {"cell": {"a": 5.895, "b": 6.609, "c": 11.601, "alpha": 90.75, "beta": 87.62, "gamma": 66.5}, "sites": [["C", "1a", 0, 0, 0], ["C", "1a", 0.014, 0.6205, 0.1362], ["C", "1a", 0.0721, 0.2619, 0.2635], ["C", "1a", 0.0976, 0.2699, 0.7395], ["C", "1a", 0.123, 0.4075, 0.1954], ["C", "1a", 0.1611, 0.5208, 0.6019], ["C", "1a", 0.1668, 0.14, 0.8471], ["C", "1a", 0.1949, 0.7652, 0.9807], ["C", "1a", 0.2129, 0.4064, 0.703], ["C", "1a", 0.3771, 0.3036, 0.1646], ["C", "1a", 0.3774, 0.9102, 0.8202], ["C", "1a", 0.4303, 0.7782, 0.9293], ["C", "1a", 0.4556, 0.4371, 0.083], ["C", "1a", 0.4893, 0.958, 0.4728], ["C", "1a", 0.8731, 0.3613, 0.5666], ["C", "1a", 0.9247, 0.2473, 0.6677], ["C", "1a", 0.9881, 0.4976, 0.5311], ["H", "1a", 0.0631, 0.088, 0.0636], ["H", "1a", 0.124, 0.6817, 0.9167], ["H", "1a", 0.2308, 0.2288, 0.9103], ["H", "1a", 0.2567, 0.6246, 0.5776], ["H", "1a", 0.3055, 0.8281, 0.7573], ["H", "1a", 0.3532, 0.1154, 0.5074], ["H", "1a", 0.4949, 0.3584, -0.0041], ["H", "1a", 0.5017, 0.8586, 0.9936], ["H", "1a", 0.5338, 0.8307, 0.5372], ["H", "1a", 0.5746, 0.6149, 0.9078], ["H", "1a", 0.5709, 0.006, 0.699], ["H", "1a", 0.6212, 0.4594, 0.1078], ["H", "1a", 0.6573, -0.0268, 0.4396], ["H", "1a", 0.683, 0.9852, 0.8264], ["H", "1a", 0.8316, 0.1417, 0.6916], ["H", "1a", 0.8227, 1.0017, 0.0323], ["H", "1a", 0.8981, 0.6084, 0.066], ["H", "1a", 0.8985, 0.7606, 0.1923], ["H", "1a", 0.9063, 0.2624, 0.3065], ["H", "1a", 0.9479, 0.5805, 0.45], ["O", "1a", 0.1253, 0.8707, 0.3947], ["O", "1a", 0.5509, 0.6781, 0.3031], ["O", "1a", 0.9523, 0.1159, 0.8947], ["N", "1a", 0.2369, 0.6502, 0.0888], ["N", "1a", 0.2952, 0.0805, 0.2673], ["N", "1a", 0.4872, 0.1068, 0.208], ["N", "1a", 0.606, 0.9138, 0.7705], ["S", "1a", 0.3617, 0.869, 0.358], ["F", "1a", 0.3875, 0.4267, 0.7689], ["F", "1a", 0.7028, 0.3372, 0.4993]], "relaxed_in": "r²SCAN+rVV10", "before_relaxation": {"source": "a measured one from the Crystallography Open Database", "space_group": "P1", "cell": {"a": 6.002, "b": 6.765, "c": 11.831, "alpha": 89.39, "beta": 86.29, "gamma": 66.5}, "sites": [["C", "1a", 0, 0, 0], ["C", "1a", 0.0069, 0.6287, 0.1359], ["C", "1a", 0.0688, 0.2773, 0.2647], ["C", "1a", 0.0926, 0.2751, 0.7418], ["C", "1a", 0.1202, 0.4149, 0.1946], ["C", "1a", 0.1471, 0.5334, 0.6095], ["C", "1a", 0.1668, 0.1391, 0.8468], ["C", "1a", 0.1901, 0.7722, 0.9808], ["C", "1a", 0.203, 0.4126, 0.7078], ["C", "1a", 0.3616, 0.3183, 0.1643], ["C", "1a", 0.3721, 0.9183, 0.8216], ["C", "1a", 0.4203, 0.7849, 0.9289], ["C", "1a", 0.4448, 0.4481, 0.0825], ["C", "1a", 0.4856, 0.9943, 0.468], ["C", "1a", 0.8715, 0.3779, 0.576], ["C", "1a", 0.9238, 0.2576, 0.6734], ["C", "1a", 0.9761, 0.5159, 0.5432], ["H", "1a", 0.0549, 0.0749, 0.0541], ["H", "1a", 0.1312, 0.6968, 0.9277], ["H", "1a", 0.2206, 0.2167, 0.9009], ["H", "1a", 0.2245, 0.6246, 0.5892], ["H", "1a", 0.3151, 0.8441, 0.7669], ["H", "1a", 0.3688, 0.1294, 0.4988], ["H", "1a", 0.4778, 0.3852, 0.0067], ["H", "1a", 0.4866, 0.8494, 0.9833], ["H", "1a", 0.5341, 0.8908, 0.5274], ["H", "1a", 0.5401, 0.6405, 0.9109], ["H", "1a", 0.5755, 0.0126, 0.7076], ["H", "1a", 0.5888, 0.4637, 0.1062], ["H", "1a", 0.6256, 0.0138, 0.4349], ["H", "1a", 0.7245, 0.8799, 0.7982], ["H", "1a", 0.8461, 0.1662, 0.6925], ["H", "1a", 0.8491, 0.9951, 0.0316], ["H", "1a", 0.9064, 0.6214, 0.0764], ["H", "1a", 0.9105, 0.7438, 0.1891], ["H", "1a", 0.9195, 0.2983, 0.3018], ["H", "1a", 0.9333, 0.5962, 0.4778], ["O", "1a", 0.1297, 0.903, 0.406], ["O", "1a", 0.5326, 0.7142, 0.3128], ["O", "1a", 0.9573, 0.1161, 0.8952], ["N", "1a", 0.2298, 0.6568, 0.0886], ["N", "1a", 0.2824, 0.1013, 0.2694], ["N", "1a", 0.4764, 0.1251, 0.2078], ["N", "1a", 0.5866, 0.9399, 0.7686], ["S", "1a", 0.3548, 0.9012, 0.3642], ["F", "1a", 0.3776, 0.4284, 0.7706], ["F", "1a", 0.6976, 0.3636, 0.5116]]}}, "notes_on_the_results": {"notes": ["DFT reaches this structure both by itself and after a learned potential has taken the relaxation's first steps. No distortion of lower symmetry was looked for, except any that an order of spins or orbitals brings, so the crystal may be unstable against one.", "Its volume ends 6% smaller than in the measured structure from which it began. The calculation leaves out thermal and zero-point expansion.", "The strongest bonds, judged by their lengths, form separate C₁₇H₂₀O₃N₄SF₂ groups, and the shortest contact between those is H–H at 2.06 Å. Between atoms other than H it is C–F at 3.05 Å.", "The NH₄F in the mixture lies 11 meV per atom below a measured form, which is in space group P6_3mc (COD 2107259).", "No moments survive from a start with parallel spins.", "The band gap is indirect, from the zone-boundary point k = (0, 0.5, 0) to the zone-boundary point k = (0.5, 0.5, 0). The least direct gap lies at the zone-boundary point k = (0, 0.5, −0.5). Here k is in the reciprocal axes of the conventional cell."]}, "run_times": {"relaxation_and_ground_state": ["The learned potential PET-MAD, first guess at the structure, which DFT may not use (47 atoms): 68 s on 4 vCPUs (AMD EPYC).", "r²SCAN+rVV10 single point, 2 runs (47 atoms, 24 k-points, spin-polarised): 17 to 19 s each on 16 vCPUs (AMD EPYC).", "r²SCAN+rVV10 relaxation, 4 runs (47 atoms): from 22 s (18 k-points, 11 steps) to 40 s (24 k-points, 13 steps) on 16 vCPUs (AMD EPYC), summing to 2.0 min.", "r²SCAN+rVV10 single point with band energies, 2 runs (47 atoms, 24 k-points): 21 s (bands at 52 k-points) and 33 s (bands at 113 k-points) on 16 vCPUs (AMD EPYC).", "Together these used 61 vCPU-minutes."]}}